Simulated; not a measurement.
{"formula": "SnS2", "space_group": "R-3m", "property": "point defect", "of": {"defect": "S vacancy", "site": ["S", "6c", 0, 0, 0.1385]}, "method": {"name": "r²SCAN+rVV10 supercell at one k-point, searched from several starting structures in PBEsol, corrected for its size, and set against HSE06's band edges", "program": "VASP 6.6.1, with our DFT code for the band edges and the permittivity, and pydefect 0.10.1 for the correction", "known_error": "Seven anion vacancies' levels were 0.6 eV from measured ones on average; formation energies were 0.5 eV off for Schottky and Frenkel pairs, nearly all in halides, and a like calculation of neutral oxygen vacancies was 0.8 eV off."}, "notes": ["Charges from +2 to 0 were calculated, in a supercell of 63 atoms whose images lie 9.7 Å apart. There, at one mean-value k-point, away from Γ, VASP relaxed nine defect structures with PBEsol, and then, with r²SCAN+rVV10, the best at each charge that the defect held. A relaxation stops, often at its first step in the second functional, once it is predicted to gain under 4 meV more in the first or 8 meV in the second, and that gain is counted. One that runs out of steps may have up to 50 meV left. The size correction (after Kumagai and Oba) uses a static permittivity of 5.6 to 16.9 by axis. Of three sites it is on the one that is lowest at a charge of +2, by 0.01 and 0.01 eV in PBEsol. Its other charges were started only there, and on another site its levels may differ.", "The remaining notes are on the crystal's structure and ground state.", "The gap in r²SCAN+rVV10 is typically 20 to 30% too narrow, by our tests."], "caution": "Some of these results are doubtful; see the notes after them.", "values": {"host_band_gap_eV": 2.27, "stable_charges": [2, 1, 0], "further_charges_may_be_stable": true, "transition_levels": [{"charges": "+2/+1", "above_valence_band_eV": 1.31, "below_conduction_band_eV": 0.96}, {"charges": "+1/0", "above_valence_band_eV": 1.39, "below_conduction_band_eV": 0.88}], "formation_energy_with_fermi_level_at_valence_band_top_eV": {"+2": -1.08, "+1": 0.23, "0": 1.62}, "formation_energy_with_fermi_level_in_mid_gap_eV": 1.19, "growth_for_these_energies": {"favours_the_defect": "most", "chemical_potentials_from_elements_at_0_K_eV": {"S": -0.52}, "in_equilibrium_with": ["solid Sn₂S₃ from the Materials Project"]}, "opposite_growth": {"chemical_potentials_from_elements_at_0_K_eV": {"S": 0.0}, "in_equilibrium_with": ["elemental S"], "adds_to_formation_energy_eV": 0.52}, "unpaired_electrons": {"+2": 0, "+1": 1, "0": 0}, "capture_of_a_carrier": {"charge_before": 1, "captures": "hole", "zero_phonon_line_eV": 1.31, "relaxation_energy_eV": 0.58, "mean_phonon_energy_meV": 20, "huang_rhys_factor": 28.4, "classical_barrier_to_nonradiative_capture_eV": 0.23, "emission_peak_if_radiative_eV": 0.73, "emission_width_at_300_K_eV": 0.42}}, "structure": {"cell": {"a": 3.661, "c": 53.699}, "sites": [["Sn", "3a", 0, 0, 0], ["Sn", "6c", 0, 0, 0.4445], ["S", "6c", 0, 0, 0.1385], ["S", "6c", 0, 0, 0.2494], ["S", "6c", 0, 0, 0.3606]], "relaxed_in": "r²SCAN+rVV10", "starting_structure": "a calculated one from the Materials Cloud three-dimensional crystals database, as copied in the data set Massive Atomic Diversity"}, "ground_state": {"method": "r²SCAN+rVV10", "program": "our DFT code", "energy_above_hull_meV_per_atom": 0, "magnetic_order": "none"}, "notes_on_the_results": {"notes": ["Aligned by the mean electrostatic potential, HSE06's valence-band top lies 0.39 eV below r²SCAN+rVV10's, and its conduction-band bottom 0.19 eV above r²SCAN+rVV10's, whose gap is 1.69 eV with the supercell's settings. These values leave out spin–orbit coupling, which hardly changes the ground state's gap. Unless it is said below, a deep level stays put while those edges move, so its depth changes by that edge's shift.", "At a charge of +2, its 3 nearest Sn (at first 2.57 Å away) move about 0.3 Å outwards. At a charge of +1, with one unpaired electron and 77% of the atoms' spin on one Sn and three S, its 3 nearest Sn (at first 2.57 Å away) move by up to 0.3 Å outwards and 0.1 Å inwards. At a charge of 0, its 3 nearest Sn (at first 2.57 Å away) move by up to 0.4 Å outwards and 0.5 Å inwards.", "At a charge of +1 the defect can capture a hole from the valence-band top, which frees 1.31 eV. The atoms then move, by 5.6 amu^½ Å in mass-weighted distance, and give 0.58 eV to phonons, so the emission peaks at 0.73 eV. Of that relaxation, 0.10 eV is the correction for the cell's size, mostly for the ions' polarisation beyond it. The motion and its forces are only those within the cell. By the forces that set off that motion, the phonons' mean energy is 20 meV, and so the Huang–Rhys factor is 28. That makes the band 0.25 eV wide at half its height in the cold, and 0.42 eV at 300 K. The two states' parabolas cross 0.23 eV up, which is the classical barrier to capture without light. Any error in HSE06's gap passes into these energies. Stiff modes rule the phonons' mean energy, so the Huang–Rhys factor is a lower bound. In our tests in GaN, this method's emission peaks were 0.15 to 0.9 eV too low.", "No run was made at a negative charge, since the search stops where PBEsol shows no level of the defect's own for more electrons, so such a state isn't ruled out.", "With the Fermi level at the valence-band top, Sn on S's site and a distant vacancy of Sn together cost 4.7 eV less, so there this vacancy may turn into such a pair.", "With the Fermi level less than 0.54 eV above the valence-band top its energy is below zero, so it would form until it had pushed the Fermi level back.", "The charge +1 is stable by only 0.04 eV, which is within this method's error, so it may not be stable at all."]}, "run_times": {"this_property": ["Our DFT code, r²SCAN single point, 2 runs (9 atoms): 4 s (49 k-points) and 8 s (200 k-points) on 4 vCPUs (AMD EPYC).", "Our DFT code, r²SCAN single point with band energies, 3 runs (9 atoms): from 6 s (49 k-points, bands at 28 k-points) to 8 s (49 k-points, bands at 39 k-points) on 4 vCPUs (AMD EPYC), summing to 21 s.", "Our DFT code, HSE06 single point with band energies (9 atoms, 49 k-points, bands at 2 k-points): 26 s on 16 vCPUs (AMD EPYC).", "Our DFT code, r²SCAN DFPT Γ-point phonons, permittivity and Born charges with their ground state (9 atoms, 100 k-points, further k-points of its own for the field's response): 23 s on 16 vCPUs (AMD EPYC).", "pydefect, finite-size charge corrections, 10 runs: 2 to 3 s each on 4 vCPUs, summing to 23 s.", "Its runs, timed or not, include those on the perfect crystal, and any on an element, but not those behind its hull of competing phases."]}}